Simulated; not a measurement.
{"formula": "FrNiCoF6", "space_group": "Imma", "property": "effective masses", "method": {"name": "r²SCAN+U without spin–orbit coupling or phonons, as the bare bands' conductivity masses, averaged over each edge's carriers at 300 K", "program": "The DFT code and BoltzTraP2 26.3.1", "known_error": "We have no test on magnets or on bands as narrow as its electrons', whose masses depend strongly on the functional and the U, and whose real carriers often hop as small polarons."}, "notes": ["A carrier's mass is the harmonic mean over directions.", "The distance to the next band is the least at one k-point, among the states within 0.1 eV of the edge.", "A density-of-states mass is that of one band with both spins which would hold as many carriers.", "Spin–orbit coupling on its heavy atoms can change the masses markedly.", "The moments are held in their order, which a real crystal may have lost at 300 K. Another order, even of nearly the same energy, can halve or double a heavy mass.", "Values are capped at 50 mₑ. A heavier mass is only rough, and the interpolation's noise can make it far too light.", "These masses can depend strongly on the U, and with the same U two codes differed by a quarter in one of our tests. Real carriers in such a crystal may hop as small polarons, which are left out.", "Coordinates of k are in the reciprocal axes of the conventional cell.", "The remaining notes are on the crystal's structure and ground state.", "Nearly all the compounds of Fr from which the hull is built are copies of like elements' compounds, so a missing competing phase is likelier than usual.", "In our tests on five chlorides and bromides, the gap in r²SCAN with a U was up to 1.5 eV too narrow. We have tested no fluoride, whose gap may be several eV too narrow.", "r²SCAN+U can choose the wrong magnetic order, or give one to a crystal that really has none."], "caution": "Some of these results are doubtful; see the notes after them.", "values": {"electron_mass_mₑ": 8.7, "electron_masses_by_direction_mₑ": {"along a": 3.1, "along c": "over 50", "along b": "over 50"}, "electron_density_of_states_mass_mₑ": 8.2, "effective_density_of_conduction_states_at_300_K_per_cm3": 5.9e+20, "conduction_bottom_at": "Γ", "distance_to_the_next_conduction_band_of_its_spin_eV": 0.08, "distance_to_the_conduction_bottom_of_the_other_spin_eV": 3.66, "hole_mass_mₑ": 2.5, "hole_masses_by_direction_mₑ": {"along b": 1.1, "along a": 6.1, "along c": 8.1}, "hole_density_of_states_mass_mₑ": 1.8, "effective_density_of_valence_states_at_300_K_per_cm3": 6.2e+19, "valence_top_at": "zone-boundary point k = (0, 0, 1)", "distance_to_the_next_valence_band_of_its_spin_eV": 0.55, "distance_to_the_valence_top_of_the_other_spin_eV": 0.13}, "structure": {"cell": {"a": 7.336, "b": 7.313, "c": 10.282}, "sites": [["Fr", "4e", 0, 0.25, 0.6295], ["Ni", "4a", 0, 0, 0], ["Co", "4c", 0.25, 0.25, 0.25], ["F", "4e", 0, 0.25, 0.3183], ["F", "4e", 0, 0.25, 0.9296], ["F", "16j", 0.1956, 0.0619, 0.1292]], "relaxed_in": "r²SCAN+U (U = 2.4 eV on Ni and 2.3 eV on Co)", "starting_structure": "a guess, made by putting other elements into another crystal's structure, with its cell estimated from like compounds, by learned potentials and a fit to DFT's volumes"}, "ground_state": {"method": "r²SCAN+U", "program": "dft", "energy_above_hull_meV_per_atom": 0, "magnetic_order": "ferrimagnetic"}, "notes_on_the_results": {"notes": ["Electrons, whose edge lies at Γ: 3.08 mₑ along a, 98 along c and 130 along b, with a harmonic mean of 8.75. Their density-of-states mass, that of one band with both spins which would hold as many carriers as all their valleys do, is 8.18 mₑ. At the edge's own wavevector, the next band of its spin lies 0.21 eV higher. Among the states within 0.1 eV of the edge, that vertical distance falls to about 0.08 eV. The other spin's edge lies about 3.66 eV higher.", "HSE06 puts the valence top at Γ, so the holes' masses may differ from these.", "The gap of these bands, 1.12 eV, is well under HSE06's, 2.30, but HSE06 can overstate the gaps of such compounds, so either may be the nearer."]}, "run_times": {"this_property": ["r²SCAN+U single point with band energies, 5 runs (18 atoms, 144 k-points, spin-polarised): from 57 s (bands at 38 k-points) to 2.8 min (bands at 320 k-points) on 16 vCPUs (Intel Xeon), summing to 9.2 min.", "BoltzTraP2, band interpolation and Boltzmann transport (18 atoms, 8 bands, 490 irreducible k-points): 5 s on 4 vCPUs (AMD EPYC).", "Together these used 2.5 vCPU-hours."]}}